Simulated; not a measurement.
{"material": "amorphous Ti₈₃Pb₁₇ oxide", "family": "optical oxide films and glasses", "design": {"base": "Ti", "second": "Pb", "second_percent": 17, "third": null, "third_percent": 0, "fourth": null, "fourth_percent": 0}, "nominal_atomic_percent": {"O": 64.66, "Pb": 6.01, "Ti": 29.33}, "method": "One cell of this glass, which learned potentials quenched from the melt and DFT then relaxed. One cell's values scatter about the glass's. Springs kept the hot anions from pairing. So fast a quench leaves more disorder than a real glass has, and the composition may really crystallise or unmix. VASP then calculated the cells in r²SCAN+rVV10 at one k-point, without spin. A cell counts as relaxed if no force is over 0.15 eV/Å. A learned potential proposes how the ions follow a strain or a field, and directions in which it slides are pinned. That can leave one cell's modulus a fifth too high. The moduli are Voigt's averages, an upper bound. Neighbours are counted within 1.32 times the cation's usual distance to its three nearest anions, and their means are over the cations. The mean bond length averages each kind of bond's median. The formation energy is from the elements' crystals and molecules, whose runs had their own cutoff and k-meshes, with no correction. The electrons' responses are plain r²SCAN's. The spectrum is of independent electrons on a finer mesh, with the empty bands raised by HSE06's shift. Tauc's line is fitted where α is 30,000 to 200,000 per cm, and no gap is given where it ends well below the cells' lowest transitions. The index is at 633 nm, from ε∞ in a finite field, with that spectrum's dispersion.", "check_against_measurements": {"summary": "Against measurements on dense films and bulk glasses of oxides and oxynitrides, this method's mean error, and its root-mean-square error in a change, were: density 1% low and 5% (45 cases); Young's modulus 18% low and 21% (29 cases); index 1% high and 3% (34 cases); dielectric constant κ 3% low and 37% (76 cases); Tauc gap 13% low and 23% (31 cases, and 1 with no value). Over amorphous materials of all sorts, they were 1% high and 2% for 50 bond lengths, and 1% high and 13% for 53 coordination numbers. No formation energy or thermal conductivity was compared.", "properties": {"density": {"bar": "met", "least_change_taken_as_resolved": "12%"}, "Young's modulus": {"bar": "missed, with an error in a change of 21% (23% among films), against a bar of 11% and 64% for predicting no change", "least_change_taken_as_resolved": "26%"}, "refractive index": {"bar": "missed, with an error in a change of 4.1% among films, against a bar of 3.5% and 19% for predicting no change", "least_change_taken_as_resolved": "7%"}, "dielectric constant κ": {"bar": "missed, with an error in a change of 37% (45% among films), against a bar of 15% and 90% for predicting no change", "least_change_taken_as_resolved": "57%"}, "Tauc gap": {"bar": "missed, with an error in a change of 23%, against a bar of 9% and 39% for predicting no change", "least_change_taken_as_resolved": "26%"}, "mean bond length": {"bar": "missed, with an error in a change of 2.7% among films, against a bar of 2% and 22% for predicting no change", "least_change_taken_as_resolved": "4%"}, "mean coordination number": {"bar": "missed, with an error in a change of 13% (15% among films), against a bar of 10% and 69% for predicting no change", "least_change_taken_as_resolved": "17%"}}}, "atoms_in_the_cell": {"O": 64, "Pb": 6, "Ti": 29}, "density_g_per_cm3": 4.914, "youngs_modulus_gpa": 99.488, "mean_coordination": 5.857, "mean_bond_length_angstrom": 2.084, "formation_energy_ev_per_atom": -3.07, "bulk_modulus_gpa": 81.369, "shear_modulus_gpa": 38.376, "failures": [], "structure_from_the_learned_potential": {"cubic_cell_side_angstrom": 10.81, "positions_angstrom": {"O": [[6.715, 9.076, 6.467], [6.841, 6.795, 8.072], [2.739, 0.718, 7.398], [2.019, 7.214, 6.404], [9.187, 2.224, 2.167], [2.172, 9.685, 5.065], [5.666, 10.357, 4.415], [4.428, 7.314, 1.077], [0.59, 8.776, 7.645], [2.142, 3.168, 5.922], [4.7, 3.593, 4.873], [9.469, 4.874, 4.249], [0.653, 5.649, 2.188], [9.323, 3.312, 7.413], [3.598, 9.228, 7.455], [3.189, 1.471, 4.044], [1.778, 0.617, 9.963], [9.185, 6.064, 6.777], [7.605, 0.483, 9.566], [6.606, 7.712, 10.614], [6.669, 2.449, 10.808], [2.636, 4.697, 8.054], [6.392, 5.341, 0.822], [4.37, 2.819, 7.594], [2.276, 5.354, 0.032], [5.2, 6.18, 3.319], [10.108, 0.461, 8.764], [9.191, 2.446, 10.004], [0.748, 2.879, 0.644], [6.858, 2.522, 8.029], [1.9, 0.631, 1.764], [7.202, 3.743, 3.234], [5.617, 9.507, 9.187], [3.18, 3.967, 2.368], [8.647, 8.83, 8.678], [3.32, 9.381, 10.664], [6.7, 1.77, 5.053], [8.568, 0.439, 6.805], [9.273, 2.465, 4.942], [3.62, 9.619, 2.878], [4.423, 5.909, 6.057], [8.457, 10.759, 4.335], [0.278, 0.132, 6.405], [10.218, 0.646, 0.721], [6.936, 6.72, 5.272], [4.611, 0.727, 1.4], [0.332, 0.555, 3.714], [4.401, 0.994, 9.598], [9.377, 8.519, 6.154], [2.413, 5.239, 4.418], [7.029, 0.954, 2.241], [0.925, 3.311, 3.254], [0.532, 5.246, 6.108], [0.186, 7.127, 4.375], [0.972, 2.741, 8.632], [5.565, 4.62, 9.173], [5.599, 0.626, 6.891], [6.327, 8.87, 2.255], [3.924, 3.35, 10.419], [7.976, 6.84, 2.317], [8.144, 9.96, 0.662], [4.131, 6.799, 9.247], [8.472, 5.364, 9.857], [6.995, 4.207, 6.0]], "Pb": [[10.443, 4.828, 8.751], [4.624, 8.345, 5.564], [2.945, 7.218, 2.708], [8.838, 8.869, 2.656], [8.678, 4.813, 1.565], [5.313, 3.108, 1.782]], "Ti": [[3.196, 0.281, 0.285], [1.912, 9.893, 6.806], [5.437, 10.359, 2.623], [8.85, 4.331, 5.933], [5.822, 2.65, 6.431], [0.207, 1.676, 2.106], [0.051, 7.175, 6.113], [2.341, 0.015, 3.52], [8.232, 1.077, 0.584], [6.827, 5.908, 9.71], [4.643, 8.142, 10.252], [4.502, 10.724, 8.124], [2.967, 3.321, 4.167], [9.898, 0.78, 5.159], [2.475, 2.597, 7.559], [1.667, 4.301, 1.409], [7.837, 2.138, 3.548], [5.703, 5.353, 4.921], [8.57, 1.772, 8.421], [0.293, 1.539, 9.94], [0.425, 5.142, 4.001], [7.755, 7.465, 6.713], [6.204, 6.883, 1.822], [2.496, 5.527, 6.304], [3.598, 5.025, 9.581], [7.409, 9.425, 9.843], [6.994, 10.699, 5.672], [9.855, 9.793, 7.587], [5.471, 2.718, 9.49]]}}, "structure_relaxed_by_dft": {"cubic_cell_side_angstrom": 10.73, "positions_angstrom": {"O": [[6.634, 9.043, 6.448], [6.79, 6.624, 7.975], [2.662, 0.699, 7.363], [2.056, 7.42, 6.414], [9.195, 2.315, 2.191], [2.163, 9.718, 5.031], [6.694, 9.598, 3.862], [4.226, 6.34, 0.497], [0.463, 8.693, 7.649], [2.02, 3.062, 5.885], [4.689, 3.598, 4.978], [9.44, 5.016, 4.302], [0.686, 5.75, 2.21], [9.229, 3.366, 7.472], [3.62, 9.202, 7.393], [3.255, 1.766, 3.745], [1.659, 0.413, 9.924], [9.182, 6.139, 6.794], [7.583, 0.403, 9.571], [6.535, 7.453, 10.442], [6.542, 2.38, 10.728], [2.697, 4.65, 7.995], [6.541, 5.113, 0.815], [4.333, 2.649, 7.567], [1.875, 5.145, 10.592], [5.202, 6.078, 3.217], [9.97, 0.5, 8.703], [9.086, 2.39, 10.049], [0.826, 2.626, 0.796], [6.732, 2.381, 7.976], [1.936, 0.241, 1.806], [7.125, 3.84, 3.305], [5.496, 9.394, 9.18], [3.127, 4.297, 2.311], [8.486, 8.773, 8.639], [3.18, 9.027, 10.7], [6.593, 1.624, 4.851], [8.454, 0.489, 6.747], [9.195, 2.666, 5.014], [4.133, 9.941, 3.41], [4.47, 5.989, 5.976], [8.692, 0.23, 4.268], [0.275, 0.117, 6.434], [9.992, 0.429, 0.811], [6.988, 6.614, 5.207], [4.636, 0.509, 1.28], [0.508, 0.808, 3.81], [4.279, 0.931, 9.534], [9.233, 8.575, 6.049], [2.442, 5.383, 4.499], [6.975, 1.136, 2.249], [0.982, 3.495, 3.374], [0.642, 5.395, 6.164], [0.196, 7.273, 4.408], [0.966, 2.71, 8.682], [5.464, 4.592, 9.128], [5.457, 0.536, 6.519], [5.279, 8.443, 1.615], [3.836, 3.355, 10.406], [7.815, 6.977, 2.274], [7.485, 9.867, 0.937], [3.861, 6.858, 8.846], [8.572, 5.306, 9.804], [6.945, 4.107, 6.014]], "Pb": [[10.581, 4.921, 8.73], [4.635, 8.368, 5.351], [3.089, 6.956, 2.45], [8.889, 8.847, 2.967], [8.715, 4.838, 1.599], [5.194, 3.017, 1.846]], "Ti": [[3.127, 0.055, 0.253], [1.891, 9.742, 6.782], [5.697, 10.103, 2.278], [8.766, 4.387, 5.967], [5.712, 2.566, 6.253], [0.126, 1.431, 2.053], [0.048, 7.264, 6.185], [2.576, 0.12, 3.557], [7.99, 1.115, 0.595], [6.891, 5.74, 9.591], [4.523, 7.912, 10.089], [4.417, 0.01, 7.94], [2.706, 3.458, 4.145], [10.014, 1.021, 5.211], [2.439, 2.648, 7.54], [1.556, 4.281, 1.447], [7.87, 2.257, 3.564], [5.722, 5.271, 4.838], [8.455, 1.837, 8.389], [0.26, 1.479, 9.888], [0.447, 5.38, 4.061], [7.667, 7.441, 6.675], [6.169, 6.71, 1.657], [2.622, 5.738, 6.403], [3.55, 5.148, 9.724], [7.205, 9.319, 9.847], [7.091, 10.573, 5.484], [9.662, 9.753, 7.554], [5.302, 2.709, 9.416]]}}, "run_times": ["melt and quench on the learned potential PET-MAD-S 1.6 (with VASP's single points, to correct its pressure), 6 runs (99 atoms): 4,082 to 7,144 s each on 4 vCPUs (AMD EPYC, Intel Xeon).", "r²SCAN+rVV10 relaxation in VASP, 6 runs (99 atoms): 541 to 7,651 s each on 16 vCPUs (AMD EPYC).", "r²SCAN response to a field in VASP, 4 runs (99 atoms): 2,038 to 3,002 s each on 16 vCPUs (AMD EPYC).", "r²SCAN response to a field in VASP (again, by damped steps, as the Born charges had missed their sum rule), 4 runs (99 atoms): 1,767 to 4,210 s each on 16 vCPUs (AMD EPYC, Intel Xeon).", "r²SCAN+rVV10 force constants in VASP, 4 runs (99 atoms): 1,128 to 1,535 s each on 16 vCPUs (AMD EPYC, Intel Xeon).", "r²SCAN+rVV10 elastic constants in VASP, 6 runs (99 atoms): 1,515 to 3,275 s each on 16 vCPUs (AMD EPYC, Intel Xeon).", "HSE06 levels in VASP, 4 runs (99 atoms): 213 to 638 s each on 16 vCPUs (AMD EPYC, Intel Xeon).", "r²SCAN optical spectrum in VASP, 4 runs (99 atoms): 622 to 1,016 s each on 16 vCPUs (AMD EPYC, Intel Xeon)."]}